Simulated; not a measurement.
{"step": "Al(C2H5)* → Al* + C2H5*", "face": "θ-CuAl₂(001)", "about": "Part of a network of reactions for the thermal atomic layer deposition of CuAl2 on itself. The slab was cut from the crystal at rev-vdW-DF2's lattice (a = 6.044, c = 4.870 Å), and is 7.1 Å thick, with its lowest 55% of atoms held and Al outermost. In rev-vdW-DF2 it had the lowest surface energy of 29 endings of 9 low-index faces that aren't polar, each in its smallest cell, at chemical potentials midway between those of the film's equilibria with its two neighbouring solids. In rev-vdW-DF2's tests of this slab with Cl, CO and an adatom, a finer k-mesh than the energies' moved an energy of adsorption by up to 0.07 eV (5.8%), a wider cell (where the site was the same) by 0.02 eV (1.8%), and more held layers by 0.10 eV (8.0%), where the percentages are of those energies' mean size. The film is taken to be this form of the crystal, though it may grow in another, or be amorphous.", "method": "Plane-wave PAW DFT in our DFT code. rev-vdW-DF2 made the structures and vibrations, from starts that learned potentials proposed, and r²SCAN+rVV10, optB88-vdW and RPBE are single points on those structures. optB88-vdW is close kin to rev-vdW-DF2, so their agreement shows little, and RPBE has no dispersion, so it binds large fragments too weakly. A star marks what is adsorbed. Each fragment is alone in its cell on a clean face, where a film that grows is crowded and rough. Energies are electronic, with no zero-point energy unless they say so. The slab is Al64Cu24, with its lowest 48 atoms held, in a cell of 1.46 nm² by 25 Å, with a dipole correction. Its k-mesh is 3×3 for structures and 3×3 for energies, which are extrapolated from a Gaussian smearing of 0.2 eV. Each energy had a search for lower electronic states. rev-vdW-DF2's also tested for a magnet, and the other methods have spin only where it found one. Wavenumbers are with the slab held still, so by the reduced mass the stretch of a bond to one of its atoms is too low, by up to about half where that atom is much the lighter. Reactants and products are each at their lowest found, and apart, from runs that aren't among those timed here. Atoms count as bonded within 1.22 times the sum of their covalent radii plus 0.1 Å, and hollows of different stacking aren't told apart.", "search": "The learned potential PET-MAD began 18 scans and 40 guesses with the bonds half made, and refined the lowest, which it also tried at 24 other places. Another learned potential climbed from 32 copies of the lowest tops. DFT tried 3 of the lowest paths, and a lower one may exist. Moves between sites and conformers are taken to be faster than the step. One calculator jumped between all these structures, which is the likely cause of any warning on its trajectory's energy.", "known_errors": ["Against 15 barriers of small molecules on Ru, Rh, Ir and NiAl, derived from measurements (three are those of functionals that match molecular beams, one of them RPBE), the mean absolute error was 0.41 eV (46% of the mean size) in rev-vdW-DF2, 0.50 (55%) in r²SCAN+rVV10, 0.35 (39%) in optB88-vdW and 0.16 (18%) in RPBE. On average rev-vdW-DF2 put the 7 from the gas 0.56 eV (77%) too low, the 5 splittings on the surface 0.29 eV (31%) too low and the 3 recombinations 0.28 eV (22%) too high. In rev-vdW-DF2, 29 differences between them of over 0.2 eV (0.87 on average) were 58% off, and 86% had the right sign. So rev-vdW-DF2 missed our pass mark (0.2 eV and 25%, with differences under 50% off and 85% right in sign). RPBE met it. Trends between faces are barely tested. No measured case had a halogen, a precursor or a large ligand, or was on Mo or a silicide.", "In all 26 whole reactions that were checked against tabulated enthalpies (of metal halides, carbonyls and RuO₄), all four methods put the way from the gaseous precursor to the film too far uphill, by a mean 1.6 to 1.9 eV a molecule (47% to 57% of the mean size). Their spread doesn't show this error, and how it's shared among the steps is unknown.", "A random 162 steps were searched again on PET-MAD alone, about three times as hard and from another seed. In rev-vdW-DF2 its top was over 0.1 eV lower (about 14% of a typical barrier) in 24, and that much higher in 11. Only 10 of the lower ones were converged saddles that lead to the products, and those were at most 0.5 eV lower.", "As a test of the program alone, VASP made r²SCAN+rVV10 single points on the same structures for 1099 steps of smaller fragments without spin. Its barriers differed from our DFT code's by a mean 0.004 eV (0.6% of their mean size), and by at most 0.03."], "outcome": "The top is a saddle that was converged on DFT's forces, with a negative curvature along its mode. DFT relaxations from its two sides gave the structures before and after it. Those could stop at 0.05 eV/Å, so either may be a shelf and no true minimum.", "top_above_the_reactants_eV": {"rev-vdW-DF2": 0.32, "r²SCAN+rVV10": 0.43, "optB88-vdW": 0.31, "RPBE": 0.45, "range": "0.14 eV, 37% of their mean size (0.12 eV without RPBE)"}, "reaction_energy_eV": {"rev-vdW-DF2": -0.21, "r²SCAN+rVV10": -0.08, "optB88-vdW": -0.26, "RPBE": -0.16, "range": "0.18 eV, 101% of their mean size (0.18 eV without RPBE)", "signs": "agree"}, "rates": {"about": "By transition-state theory, at kT/h over the highest in free energy of the top and the two sides, with no tunnelling, diffusion or count of equivalent paths. Where two fragments meet, a constant is per site, and is to be multiplied by both coverages. The adsorbate's atoms vibrate harmonically on a rigid slab, with imaginary modes and those under 50 cm⁻¹ raised to that, which understates the entropy of what is loosely bound.", "°C": [200, 300, 400], "forward": {"rev-vdW-DF2_zero_point_change_to_the_top_eV": -0.03, "rev-vdW-DF2_prefactor_over_the_top_at_300_°C_per_s": "8.1e+11", "log10_rate_constant_per_s": {"rev-vdW-DF2": [8.9, 9.4, 9.8], "r²SCAN+rVV10": [7.7, 8.4, 9.0], "optB88-vdW": [8.9, 9.4, 9.8], "RPBE": [7.5, 8.3, 8.8], "range": [1.4, 1.1, 1.0], "range_without_RPBE": [1.2, 1.0, 0.8]}}, "backward": {"rev-vdW-DF2_zero_point_change_to_the_top_eV": -0.03, "rev-vdW-DF2_prefactor_over_the_top_at_300_°C_per_s": "2.1e+12", "log10_rate_constant_per_s": {"rev-vdW-DF2": [7.0, 7.9, 8.6], "r²SCAN+rVV10": [7.2, 8.1, 8.7], "optB88-vdW": [6.5, 7.5, 8.3], "RPBE": [6.1, 7.2, 8.0], "range": [1.1, 0.9, 0.7], "range_without_RPBE": [0.7, 0.6, 0.4]}}}, "in_rev-vdW-DF2": {"apart": {"Al(C2H5)*": "Al to 4 Al and 1 Cu", "Al*": "Al to 4 Al and 1 Cu", "C2H5*": "C to 1 Al"}, "along_the_path": {"before": {"eV_against_the_top_on_the_structures_mesh": -0.33, "parting_Al1–C2_Å": 2.0, "bonded": "Al to 4 Al and 1 Cu"}, "top": {"eV_against_the_top_on_the_structures_mesh": 0.0, "parting_Al1–C2_Å": 2.39, "bonded": "Al to 4 Al and 1 Cu; C to 1 Al"}, "after": {"eV_against_the_top_on_the_structures_mesh": -0.12, "parting_Al1–C2_Å": 3.29, "bonded": "Al to 4 Al and 1 Cu; C to 1 Al"}}, "at_the_top": {"bonds_to_the_slab_Å": {"Al1–Cu(s)": [2.61], "Al1–Al(s)": [2.68, 2.68, 2.7, 2.77], "C2–Al(s)": [2.16]}, "own_bonds_Å": {"Al1–C2": 2.39, "C2–H3": 1.11, "C2–H4": 1.11, "C2–C5": 1.53, "C5–H6": 1.1, "C5–H7": 1.1, "C5–H8": 1.1}, "bader_charge_e": -0.35, "bader_charges_e": {"Al1": 0.46, "C2": -0.79, "H3": 0.0, "H4": -0.01, "C5": 0.03, "H6": -0.0, "H7": -0.01, "H8": -0.02}, "work_function_eV": {"clean": 4.06, "with_it": 3.99}, "d_band_centre_of_the_bonded_atoms_when_clean_eV": -3.8, "largest_move_of_a_slab_atom_Å": 0.35, "wavenumbers_cm-1": "38i 76 92 134 177 185 214 237 350 464 855 926 978 1140 1186 1357 1367 1433 1434 2846 2895 2919 2978 2981", "structure_Å": "Al1 0.00 0.00 1.61; C2 -1.30 -1.83 2.43; H3 -2.26 -2.35 2.25; H4 -1.65 -0.93 2.97; C5 -0.41 -2.68 3.34; H6 -0.92 -2.94 4.28; H7 0.53 -2.16 3.60; H8 -0.12 -3.63 2.85; Cu(s) 0.01 -0.09 -1.00; Al(s) 1.00 2.08 0.08; Al(s) 2.00 -1.16 0.26; Al(s) -2.04 1.01 0.18; Al(s) -1.02 -2.11 0.31"}}, "run_times": ["a search for a fragment's poses with the learned potential PET-MAD (96 atoms): 680 s on 16 vCPUs (AMD EPYC).", "a search for a step's saddles with the learned potential PET-MAD (96 atoms): 1,038 s on 16 vCPUs (AMD EPYC).", "rev-vdW-DF2 search for a saddle and its ends in our DFT code, with the learned potential PET-MAD choosing the steps (96 atoms): 1,915 s on 16 vCPUs (AMD EPYC).", "rev-vdW-DF2 relaxation of a slab in our DFT code (88 atoms): 45 s on 16 vCPUs (AMD EPYC).", "rev-vdW-DF2 single point on a slab in our DFT code, with a search for lower electronic states, 3 runs (88 to 96 atoms): 29 to 323 s each on 16 vCPUs (AMD EPYC).", "r²SCAN+rVV10 single point on a slab in our DFT code, with a search for lower electronic states, 2 runs (88 to 96 atoms): 112 to 195 s each on 16 vCPUs (AMD EPYC).", "optB88-vdW single point on a slab in our DFT code, with a search for lower electronic states, 2 runs (88 to 96 atoms): 32 to 62 s each on 16 vCPUs (AMD EPYC).", "RPBE single point on a slab in our DFT code, with a search for lower electronic states, 2 runs (88 to 96 atoms): 34 to 53 s each on 16 vCPUs (AMD EPYC).", "searches for saddles and their ends with a learned potential, and not DFT (96 atoms): 57 s on one shared H100.", "rev-vdW-DF2 force constants of an adsorbate by finite differences in our DFT code, 2 runs (96 atoms): 746 to 776 s each on 16 vCPUs (AMD EPYC)."]}